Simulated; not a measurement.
{"step": "Nb(CH3)3Cl2* + Si* → Nb(CH3)3Cl* + SiCl*", "covered_by": "Si*, 21 in the cell, or 13.7 a nm²", "face": "NbSi₂(10-12)", "about": "Part of a network of reactions for the thermal atomic layer deposition of NbSi2 on itself. The slab was cut from the crystal at rev-vdW-DF2's lattice (a = 4.810, c = 6.607 Å), and is 7.6 Å thick, with its lowest 52% of atoms held and Si outermost. In rev-vdW-DF2 it had the lowest surface energy, by only 1 to 3%, of 24 endings of 6 low-index faces that aren't polar, each in its smallest cell, at chemical potentials midway between those of the film's equilibria with its two neighbouring solids. In rev-vdW-DF2's tests of this slab with Cl, CO and an adatom, a finer k-mesh than the energies' moved an energy of adsorption by up to 0.006 eV (0.5%), a wider cell (where the site was the same) by 0.01 eV (1.0%), and more held layers by 0.03 eV (2.5%), where the percentages are of those energies' mean size.", "method": "Plane-wave PAW DFT in our DFT code. rev-vdW-DF2 made the structures and vibrations, from starts that learned potentials proposed, and r²SCAN+rVV10, optB88-vdW and RPBE are single points on those structures. optB88-vdW is close kin to rev-vdW-DF2, so their agreement shows little. RPBE has no dispersion, so it binds large fragments too weakly, to the slab and to each other. A star marks what is adsorbed. Energies are electronic, with no zero-point energy unless they say so. PET-MAD ran with D3 dispersion. The slab is Nb27Si60, with its lowest 45 atoms held, in a cell of 1.53 nm² by 27.5 Å, with a dipole correction. Its k-mesh is 2×2 shifted for structures and 3×3 shifted for energies, which are extrapolated from a Gaussian smearing of 0.2 eV. Each energy had a search for lower electronic states. rev-vdW-DF2's also tested for a magnet, and the other methods have spin only where it found one. In a bond or a structure the slab's atoms are marked (s) and the layer's (l), and z is from the slab's highest atom under the layer alone. Atoms count as bonded within 1.22 times the sum of their covalent radii plus 0.1 Å, and hollows of different stacking aren't told apart. Wavenumbers are with the slab held still, so by the reduced mass the stretch of a bond to one of its atoms is too low, by up to about half where that atom is much the lighter. The layer is held still too, so the stretch of a heavy atom's bond to one of its light atoms can be several times too low. The layer serves as the surface. Its atoms stay near their places in the lowest arrangement found in which all touch the slab, and none of the slab's moves by over about 1.8 Å. Each energy is taken against that layer alone. Whatever the equation names is added to the whole layer. Whether such a layer would form, or last at a process's temperature, isn't tested here. Each reactant and product is at its lowest found, in a cell of its own with the whole layer.", "the_layer_alone_in_rev-vdW-DF2": {"copies_by_their_bonds": {"Si to 1 Nb and 1 Si": 9, "Si to 1 Si": 4, "Si to 2 Nb and 2 Si": 2, "Si to 1 Nb and 3 Si": 2, "Si to 1 Nb and 2 Si": 2, "Si to 2 Nb and 1 Si": 1, "Si to 2 Si": 1}, "contacts_of_bonding_length_between_copies": {"Si–Si": 29}}, "search": "The learned potential PET-MAD began 18 scans and 40 guesses with the bonds half made, and refined the lowest. DFT tried 2 of its lowest paths, and a lower one may exist. Moves between sites are taken to be faster than the step.", "known_errors": ["Against 15 barriers of small molecules on Ru, Rh, Ir and NiAl, derived from measurements (three are those of functionals that match molecular beams, one of them RPBE), the mean absolute error was 0.41 eV (46% of the mean size) in rev-vdW-DF2, 0.50 (55%) in r²SCAN+rVV10, 0.35 (39%) in optB88-vdW and 0.16 (18%) in RPBE. On average rev-vdW-DF2 put the 7 from the gas 0.56 eV (77%) too low, the 5 splittings on the surface 0.29 eV (31%) too low and the 3 recombinations 0.28 eV (22%) too high. In rev-vdW-DF2, 29 differences between them of over 0.2 eV (0.87 on average) were 58% off, and 86% had the right sign. So rev-vdW-DF2 missed our pass mark (0.2 eV and 25%, with differences under 50% off and 85% right in sign). RPBE met it. Trends between faces are barely tested. No measured case had a halogen, a precursor or a large ligand, or was on Mo or a silicide.", "In all 26 whole reactions that were checked against tabulated enthalpies (of metal halides, carbonyls and RuO₄), all four methods put the way from the gaseous precursor to the film too far uphill, by a mean 1.6 to 1.9 eV a molecule (47% to 57% of the mean size). Their spread doesn't show this error, and how it's shared among the steps is unknown.", "That check is of clean faces. Among spectators only two values were checked, water's binding among O on Ru and CO's barrier to burning among O on Rh (with 0.44 of a layer, against the measured 0.5), and the mean absolute error was 0.18 eV (20% of the mean size) in rev-vdW-DF2, 0.33 (37%) in r²SCAN+rVV10, 0.18 (21%) in optB88-vdW and 0.27 (30%) in RPBE. These are too few for a pass.", "A lower arrangement may exist. A fragment that is no step's reactant has seldom had such a start.", "Of 161 random states and tops on covered faces, a search twice as long from another seed found one lower by over 0.1 eV for 29 (18%), by 1.12 eV at most, and only a higher one for 25. It found one for 1 of the 2 that had none.", "In 14 random cases with no spin in the narrower cells, VASP's r²SCAN+rVV10 gave the saddles' heights over their two ends within 0.008 eV of this program's on average (1.0% of their mean size), and 0.04 eV at worst."], "outcome": "The top is a saddle that was converged on DFT's forces, with a negative curvature along its mode. DFT relaxations from its two sides gave the structures before and after it. Those could stop at 0.05 eV/Å, so either may be a shelf and no true minimum.", "top_above_the_reactants_eV": {"covered": {"rev-vdW-DF2": 0.79, "r²SCAN+rVV10": 0.92, "optB88-vdW": 0.97, "RPBE": 0.98, "range": "0.19 eV, 21% of their mean size (0.18 eV without RPBE)"}, "clean": {"rev-vdW-DF2": 0.5, "r²SCAN+rVV10": 0.46, "optB88-vdW": 0.64, "RPBE": 0.56}}, "rise_of_the_top_from_the_clean_face_eV": {"rev-vdW-DF2": 1.35, "r²SCAN+rVV10": 1.26, "optB88-vdW": 1.07, "RPBE": 0.58, "range": "0.77 eV, 72% of their mean size (0.28 eV without RPBE)", "signs": "agree"}, "rates": {"about": "By transition-state theory, at kT/h over the highest in free energy of the top and the two sides, with no tunnelling, diffusion or count of equivalent paths. Where two fragments meet, a constant is per site, and is to be multiplied by both coverages. The adsorbate's atoms vibrate harmonically on a rigid slab, with imaginary modes and those under 50 cm⁻¹ raised to that, which understates the entropy of what is loosely bound. They leave out the layer's own vibrations and the entropy of its arrangements. The products apart have no energy here, so no rise to them is counted.", "°C": [200, 300, 400], "forward": {"rev-vdW-DF2_zero_point_change_to_the_top_eV": 0.0, "rev-vdW-DF2_prefactor_over_the_top_at_300_°C_per_s": "1.8e+12", "log10_rate_constant_per_s": {"rev-vdW-DF2": [3.8, 5.3, 6.3], "r²SCAN+rVV10": [2.5, 4.2, 5.4], "optB88-vdW": [1.9, 3.7, 5.0], "RPBE": [1.8, 3.7, 4.9], "range": [2.0, 1.6, 1.4], "range_without_RPBE": [1.9, 1.6, 1.3]}}}, "in_rev-vdW-DF2": {"apart": {"Nb(CH3)3Cl2*": "Nb to 1 Si; Cl to 1 Si", "Si*": "Si to 3 Si"}, "along_the_path": {"before": {"eV_against_the_top_on_the_structures_mesh": -0.61, "parting_Nb1–Cl15_Å": 2.46, "forming_Cl15–Si16_Å": 4.23, "bonded": "Nb to 1 Si; Si to 2 Nb and 4 Si"}, "top": {"eV_against_the_top_on_the_structures_mesh": 0.0, "parting_Nb1–Cl15_Å": 3.27, "forming_Cl15–Si16_Å": 2.44, "bonded": "Nb to 1 Si; Si to 2 Nb and 4 Si"}, "after": {"eV_against_the_top_on_the_structures_mesh": -0.04, "parting_Nb1–Cl15_Å": 3.81, "forming_Cl15–Si16_Å": 2.24, "bonded": "Nb to 1 Si; Si to 1 Nb and 4 Si"}}, "at_the_top": {"bonds_to_the_slab_Å": {"Nb1–Si(l)": [2.68], "Si16–Si(l)": [2.35, 2.45, 2.52], "Si16–Si(s)": [2.69], "Si16–Nb(s)": [2.8, 3.29]}, "own_bonds_Å": {"Nb1–C2": 2.17, "Nb1–C6": 2.19, "Nb1–C10": 2.14, "Nb1–Cl14": 2.31, "Cl15–Si16": 2.44}, "bader_charge_e": -0.13, "bader_charges_e": {"Nb1": 1.93, "C2": -0.42, "C6": -0.39, "C10": -0.44, "Cl14": -0.51, "Cl15": -0.66, "Si16": 0.26}, "work_function_eV": {"the_layer_alone": 4.68, "with_it": 4.85}, "wavenumbers_cm-1": "68i 23 36 63 72 86 105 114 141 144 152 156 181 199 213 223 230 235 272 329 358 463 472 486 499 531 598 614 645 675 1123 1141 1151 1337 1350 1355 1356 1367 1379 2879 2899 2903 2953 2983 2984 2991 2998 3007", "structure_Å": "Nb1 0.00 0.00 4.67; C2 -1.96 0.94 4.73; H3 -2.51 0.43 5.54; H4 -2.57 0.90 3.82; H5 -1.84 2.00 5.01; C6 1.80 1.26 4.61; H7 2.52 0.85 5.33; H8 2.32 1.37 3.65; H9 1.46 2.25 4.96; C10 -0.18 -2.13 4.64; H11 -0.23 -2.52 3.60; H12 -1.14 -2.33 5.15; H13 0.64 -2.65 5.16; Cl14 0.10 0.28 6.96; Cl15 2.49 -1.45 3.13; Si16 4.15 -1.98 1.42; Si(l) -0.11 1.04 2.20; Nb(s) 3.93 -1.08 -1.22; Nb(s) 5.28 -4.02 -0.89; Si(s) 6.33 -1.66 -0.12; Si(l) 4.20 0.54 1.40; Si(l) 3.71 -4.27 1.72; Si(l) 6.40 -2.29 2.35"}}, "notes": ["The equation's Si* is a further atom on the whole layer, which is often bound more weakly than the layer's own, and its coverage isn't the layer's. Handing the same piece to the layer's own atoms is another step, the plain splitting."], "doubts": ["Some of these results are doubtful; see the notes after them."], "notes_on_the_results": {"doubts": ["In rev-vdW-DF2 1 of 5 starts of Nb(CH3)3Cl2* didn't stay as they were. The lowest of those became Nb(CH3)3Cl* + Cl*, 0.28 eV above the given state, which may be short-lived.", "In Nb(CH3)3Cl2* one Nb–Cl bond is 2.82 Å, against another's 2.29, so that ligand has nearly left.", "Si* moves distant atoms of the slab or the layer by up to 0.57 Å, so its energy may include a change of the face itself.", "The top moves an atom of the slab or the layer by 0.95 Å, so it doesn't simply lie on the face as that was cut."]}, "run_times": ["a search for a fragment's layers with the learned potential PET-MAD (120 atoms): 4,608 s on 16 vCPUs (AMD EPYC).", "anneals by molecular dynamics, and relaxations with a learned potential, and not DFT (108 atoms): 109 s on one shared H100.", "relaxations with a learned potential, and not DFT (108 atoms): 1 s on one shared H100.", "rev-vdW-DF2 relaxation of a slab in our DFT code, 5 runs (108 atoms): 69 to 427 s each on 16 vCPUs (AMD EPYC, Intel Xeon).", "rev-vdW-DF2 single point on a slab in our DFT code, with a search for lower electronic states, 4 runs (108 to 124 atoms): 25 to 495 s each on 16 vCPUs (AMD EPYC, Intel Xeon).", "a search for a fragment's poses with the learned potential PET-MAD (123 atoms): 1,708 s on 16 vCPUs (AMD EPYC).", "a search for a step's saddles with the learned potential PET-MAD (124 atoms): 2,360 s on 16 vCPUs (Intel Xeon).", "rev-vdW-DF2 search for a saddle and its ends in our DFT code, with the learned potential PET-MAD choosing the steps (124 atoms): 1,864 s on 16 vCPUs (Intel Xeon).", "r²SCAN+rVV10 single point on a slab in our DFT code, with a search for lower electronic states, 2 runs (108 to 124 atoms): 253 to 526 s each on 16 vCPUs (Intel Xeon).", "optB88-vdW single point on a slab in our DFT code, with a search for lower electronic states, 2 runs (108 to 124 atoms): 140 to 264 s each on 16 vCPUs (Intel Xeon).", "RPBE single point on a slab in our DFT code, with a search for lower electronic states, 2 runs (108 to 124 atoms): 66 to 109 s each on 16 vCPUs (AMD EPYC, Intel Xeon).", "rev-vdW-DF2 force constants of an adsorbate by finite differences in our DFT code, 3 runs (124 atoms): 895 to 1,369 s each on 16 vCPUs (Intel Xeon)."]}